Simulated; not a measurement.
{"formula": "YB6", "space_group": "Pm-3m", "property": "the elastic constants, and the bulk, shear and Young's moduli", "method": {"name": "small strains, starting from the crystal as relaxed in rev-vdW-DF2", "program": "VASP 6.6.1", "run_in": "rev-vdW-DF2", "as_run": ["These runs relaxed the crystal again, and strained it, with the PAW file Y_sv.", "VASP strained the relaxed crystal, in rev-vdW-DF2."], "in_general": "The cell is strained slightly along each independent direction, its atoms are relaxed, and the elastic constants are read from the stresses, in the ground state's own method and magnetic order. The moduli are Hill's means for a dense polycrystal at 0 K. They say how a perfect crystal gives at first, and nothing of when it yields or breaks. Our DFT code, VASP or ABINIT gives the forces and stresses, and our own scripts fit the constants to them. Outside our DFT code they also relax the atoms, and they correct VASP's stress for its cutoff."}, "notes": ["VASP strained the relaxed crystal, in rev-vdW-DF2."], "caution": "Some of these results are doubtful; see the notes after them.", "structure": {"cell": {"a": 4.087}, "sites": [["Y", "1a", 0, 0, 0], ["B", "6f", 0.1986, 0.5, 0.5]], "relaxed_in": "rev-vdW-DF2", "starting_structure": "a calculated one from the Materials Project"}, "values": {"bulk_modulus_in_GPa": 175, "shear_modulus_in_GPa": 77, "Young's_modulus_in_GPa": 203}, "notes_on_the_results": {"notes": ["Elastic constants in GPa (atoms relaxed under strains of about 2%): C₁₁ = 463, C₁₂ = 31.3, C₄₄ = 32.4.", "A polycrystal, by Hill's mean: bulk modulus 175 GPa, shear modulus 77.4 GPa, Young's modulus 203 GPa, Poisson's ratio 0.31. The crystal is so anisotropic that the mean is only a rough guide, since Reuss's and Voigt's bounds put the shear modulus between 49.0 and 106 GPa.", "These runs relaxed the crystal again, and strained it, with the PAW file Y_sv. The structure given here is from a relaxation with Y_sv_GW, and its volume is within 0.1% of theirs."]}, "run_times": {"this_calculation": ["VASP, rev-vdW-DF2 single point for the elastic constants, 2 runs (7 atoms): 20 s (5×5×5 k-mesh, spin-polarised, light settings) and 32 s (686 k-points) on 16 vCPUs.", "VASP, rev-vdW-DF2 relaxation for the elastic constants (7 atoms, 250 k-points, 3 steps): 33 s on 16 vCPUs (AMD EPYC).", "The learned potential PET-OMat, finite-difference Hessian to precondition DFT's relaxation for the elastic constants, 2 runs (7 atoms): 12 s each on 4 vCPUs (AMD EPYC).", "VASP, rev-vdW-DF2 relaxation in a fixed cell for the elastic constants, 2 runs (7 atoms, 17×17×17 k-mesh, 3 steps): 3.5 to 4.7 min each on 16 vCPUs (AMD EPYC).", "Together these used 2.6 vCPU-hours."]}}